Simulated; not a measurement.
{"formula": "TaVO5", "space_group": "P4/n", "property": "surface energy and band edges", "of": {"face": "(1 0 0)", "termination": "O, with O at 1.20 Å and TaVO at 1.41 Å beneath it as cut"}, "method": {"name": "r²SCAN on a slab, with HSE06 for the band edges that are marked so", "program": "dft", "known_error": "In our tests on ten faces, ionisation energies were on average 0.4 eV off in HSE06 and 0.8 in r²SCAN, and up to 1.1 and 1.7 too low (MgO), and seven faces' affinities 0.3 and 0.4 eV off on average, and up to 0.9 and 1.2; the surface energy is untested."}, "notes": ["The band edges are the crystal's own, and leave out the face's states in the gap.", "The cut breaks 7.4 Ta–O (1.99 Å) bonds per nm², for the two new faces together.", "The slab is bare and stoichiometric. A learned potential (PET-OMat) chose its cut and starting positions, from which r²SCAN relaxed it, with its middle held. A reconstruction may have been missed.", "The values leave out spin–orbit coupling.", "The remaining notes are on the crystal's structure and ground state.", "In our tests on thirteen oxides of pentavalent V, the gap in r²SCAN was from 13% narrower than the measured one to 30% wider, and more often wider."], "caution": "Some of these results are doubtful; see the notes after them.", "structure": {"origin_choice": 2, "cell": {"a": 6.749, "c": 3.989}, "sites": [["Ta", "2c", 0.25, 0.25, 0.2886], ["V", "2a", 0.25, 0.75, 0], ["O", "2c", 0.25, 0.25, 0.7442], ["O", "8g", 0.0417, 0.719, 0.7636]], "relaxed_in": "r²SCAN", "starting_structure": "a calculated one from the Open Quantum Materials Database", "slab": {"atoms": 42, "thickness_A": 20.2, "surface_cell": {"a": 3.99, "b": 6.75, "gamma": 90.0}}}, "values": {"surface_energy_J_per_m2": 0.85, "ionisation_energy_eV": 8.09, "electron_affinity_eV": 5.78, "ionisation_energy_hse06_eV": 8.79, "electron_affinity_hse06_eV": 5.47, "gap_at_face_eV": 1.84, "filled_surface_states_above_valence_top_eV": 0.47, "tensile_surface_stress_averaged_over_directions_N_per_m": 0.9, "outer_atoms_move_out_from_slab_middle_A": {"O": -0.04}}, "ground_state": {"method": "r²SCAN", "program": "dft", "energy_above_hull_meV_per_atom": 26, "magnetic_order": "none"}, "notes_on_the_results": {"notes": ["The surface stress isn't converged with thickness: a thinner slab gives 1.3 N/m.", "The remaining notes are on the crystal's structure and ground state.", "The crystal lies 26 meV per atom above another structure of this formula, a measured one (COD 1001386) in space group Pnma."]}, "run_times": {"this_property": ["The learned potential PET-OMat, first guess at the structure, which DFT may not use (14 atoms): 10 s on 4 vCPUs (Intel Xeon).", "The learned potential PET-OMat, screening and relaxations of candidate slabs, 3 runs (at most 128 atoms): from 89 s (1 face) to 12 min (13 faces) on 16 vCPUs (AMD EPYC), summing to 17 min.", "r²SCAN relaxation in a fixed cell, 6 runs (cell with vacuum): from 14 s (28 atoms, 15 k-points, 7 steps) to 44 s (70 atoms, 9 k-points, 7 steps) on 16 vCPUs (AMD EPYC), summing to 2.6 min.", "r²SCAN single point, 7 runs: from 6 s (14 atoms, 63 k-points) to 24 s (42 atoms, 4 k-points, cell with vacuum) on 4 vCPUs (AMD EPYC), summing to 1.7 min.", "r²SCAN single point, 5 runs (cell with vacuum): from 9 s (28 atoms, 18 k-points) to 22 s (70 atoms, 9 k-points) on 16 vCPUs (AMD EPYC), summing to 71 s.", "r²SCAN single point with band energies, 3 runs (cell with vacuum): from 22 s (70 atoms, 9 k-points, bands at 11 k-points) to 48 s (70 atoms, 9 k-points, bands at 20 k-points) on 16 vCPUs (AMD EPYC), summing to 1.7 min.", "r²SCAN single point with band energies, 2 runs (14 atoms, 54 k-points, bands at 1 k-point): 5 to 6 s each on 4 vCPUs (AMD EPYC).", "HSE06 single point with band energies (14 atoms, 54 k-points, bands at 3 k-points): 17 s on 16 vCPUs (AMD EPYC).", "HSE06 single point, 3 runs (cell with vacuum): from 22 s to 39 s (both of those: 42 atoms, 4 k-points) on 16 vCPUs (AMD EPYC), summing to 84 s.", "Together these used 6.6 vCPU-hours.", "These runs were for 3 cuts of its faces together."]}}